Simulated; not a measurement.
{"formula": "CsMn2PdBr8", "space_group": "P-1", "property": "refractive index and optical absorption", "method": {"name": "r²SCAN+U+rVV10 by independent particles, moved to HSE06's gap, without excitons, local fields, phonons or spin–orbit coupling", "program": "dft", "known_error": "We have no test on magnets, and in our tests on 54 other crystals with direct gaps over 1.2 eV, it missed the refractive index measured below the gap by 3% on average."}, "notes": ["HSE06 can hold up moments and open a false gap in a compound that is really a metal, as many with one d electron or a mixed valence are.", "The onsets share the error of HSE06's gap. In our tests on 44 magnetic insulators of 3d metals, HSE06 missed the measured gap, mostly an edge of absorption, by 0.7 eV on average, and was usually too wide.", "The remaining notes are on the crystal's structure and ground state.", "r²SCAN+U+rVV10 can choose the wrong magnetic order, or give one to a crystal that really has none."], "caution": "Some of these results are doubtful; see the notes after them.", "structure": {"cell": {"a": 6.575, "b": 6.605, "c": 9.346, "alpha": 91.77, "beta": 91.41, "gamma": 117.66}, "sites": [["Cs", "1a", 0, 0, 0], ["Mn", "2i", 0.3437, 0.668, 0.2718], ["Pd", "1b", 0, 0, 0.5], ["Br", "2i", 0.029, 0.3222, 0.6636], ["Br", "2i", 0.291, 0.9606, 0.6552], ["Br", "2i", 0.3332, 0.3007, 0.3372], ["Br", "2i", 0.3339, 0.6716, 0.0105]], "relaxed_in": "r²SCAN+U+rVV10 (U = 1.7 eV on Mn)", "starting_structure": "a calculated one from the Alexandria database"}, "values": {"refractive_index_at_long_wavelengths": 2.31, "electronic_permittivity": 5.32, "refractive_index_at_589_nm": 2.28, "refractive_index_at_589_nm_by_polarisation": {"at 46° from c": 1.87, "at 44° from c": 2.41, "at 9° from b": 2.52}, "birefringence_at_long_wavelengths": 0.107, "birefringence_at_589_nm": 0.659, "abbe_number": null, "onset_of_direct_absorption_at_1_per_μm_eV": 1.35, "onset_above_band_gap_eV": 0.07, "onset_of_direct_absorption_at_10_per_μm_eV": 1.81, "direct_absorption_at_589_nm_per_μm": 18, "efficiency_of_an_ideal_solar_cell_0.5_μm_thick_by_direct_absorption_percent": 30.9}, "ground_state": {"method": "r²SCAN+U+rVV10", "program": "dft", "energy_above_hull_meV_per_atom": 88, "magnetic_order": "antiferromagnetic", "kind_of_order_is_decided_in_this_method": false}, "notes_on_the_results": {"notes": ["Every transition is moved up by 0.76 eV, which makes the least direct gap 1.30 eV, as in HSE06. That is also its band gap, to within 0.02 eV.", "The transition across r²SCAN+U+rVV10's least direct gap is forbidden or nearly so: its Kane energy 2|p|²/m is under 0.01 eV. No transition at that point up to 3.0 eV higher has a mean Kane energy of 1 eV.", "Some polarisation reaches 1 per μm at 1.32 eV, and at 1.45 eV all of them do, a spread of 0.13 eV. The first polarisation lies at 36° from a and the last at 38° from c, 87° apart.", "Up to 8 eV, the mean ε₂, smoothed by 0.1 eV, has peaks of 4.5 at 2.0 eV, 3.5 at 2.9 eV, 1.8 at 4.9 eV and 2.1 at 6.0 eV.", "Light of 589 nm lies above the direct gap, so the index there is the real part of a complex one, which we haven't tested and which can change fast with the wavelength. The mean index doesn't rise from 656 nm to 486, where it is 2.96 and 2.00, so it has no Abbe number.", "Sunlight (AM1.5G) offers 36.2 mA/cm² above the band gap of 1.29 eV, of which a film 500 nm thick on a mirror, with no reflection at its front, absorbs 33.9. With only the radiative loss of a perfect absorber with that gap, a film's efficiency would be 30.9%. That is as uncertain as the absorption near the edge.", "The shift exceeds the gap that it corrects, so the strength of the absorption near the edge is uncertain. Where that absorption is strong, the index is uncertain too, even at long wavelengths. In a magnet one shift for all transitions is crude, and those within an ion's own shell, which colour many such crystals, are missing.", "The remaining notes are on the crystal's structure and ground state.", "The crystal's relaxation began in space group P-3 with 12 atoms in the primitive cell, and didn't keep that symmetry.", "The magnetic order is undecided, since the lowest states are too close to rank with confidence.", "Against the structure on which the magnetic orders were first compared, the lowest one's relaxation strains the crystal by up to 4.3% and shifts atoms by up to 0.07 Å.", "The crystal has moments on Pd, which has no U, and in our tests on such compounds the gap in r²SCAN+U+rVV10 was typically a third of HSE06's."]}, "run_times": {"this_property": ["HSE06 single point with band energies (24 atoms, 12 k-points, bands at 6 k-points, spin-polarised): 49 s on 32 vCPUs (AMD EPYC).", "r²SCAN+U+rVV10 single point with independent-particle optics (24 atoms, 72 k-points, 269 bands, k·p interpolation between the k-points, spin-polarised): 7.5 min on 16 vCPUs (Intel Xeon).", "r²SCAN+U+rVV10 single point with independent-particle optics (24 atoms, 72 k-points, 1 k-point for the optics, 68 empty bands, spin-polarised): 57 s on 16 vCPUs (AMD EPYC).", "Together these used 2.7 vCPU-hours."]}}